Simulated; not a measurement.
{"material": "amorphous SiO₂/largely crystalline HfO₂ with an oxide layer of Po", "family": "dipole layers between amorphous silica and largely crystalline hafnia", "design": {"dopant": "Po", "codopant": null, "share": 50}, "added_cations_1e14_per_cm2": {"Po": 7.26}, "method": "Learned potentials made this structure. NEP89 quenched the two films, and PET-MAD relaxed them, and then, with every mass set to 25 u, melted the middle of the stack at 5000 K, held it at 3200 K for 4.5 ps, cooled it to 1400 K in 9 ps and then to 100 K, and relaxed it. r²SCAN at 500 eV (PAW, Γ point, dipole correction) then relaxed it for up to 12 steps, towards 0.12 eV/Å. Atoms tagged 0 stayed where the potentials put them, and those tagged 2 moved as one body. The undoped stacks' and crystalline oxides' values were calculated beforehand in the DFT code, with the same PAW files. A threshold shift is the vacuum step of a blank, which is the same stack with a layer of HfO₂, less this stack's.", "check_against_measurements": "This method missed its check: for six elements, differences between mean shifts were 0.32 V off, where 0.25 was allowed and predicting no change gives 0.44. That supports a large change's direction, and not its size. The other quantities are unchecked. No measured shift was compared for Po.", "limits": "There is no silicon channel, gate metal or fixed charge, and the layer was put at the interface by hand. The potentials have no explicit long-range electrostatics. PET-MAD's energies favour large dipoles more than r²SCAN's do, so it probably exaggerates differences between layers. The slab's free faces can set its gap. The melt's height is fixed by an assumed volume for each oxide, which the added thickness mostly repeats.", "note": "This is one small glass. Its step scatters from glass to glass by 0.6 to 1.2 V, depending on the layer, so only the mean of many is a prediction. A state's shares are as the DFT code divides it among the atoms, and another division would give other shares.", "zero_of_the_shifts": "The blank only adds HfO₂ to HfO₂, which should shift nothing, yet its vacuum step lies 0.26 ± 0.05 V from that of the stack with no layer, for an unknown cause. So the zero of these shifts is unsure by about that much, and those from the blank were mostly more negative than the measured ones.", "threshold_shift_of_all_cells_V": {"mean": -0.785, "standard_error": 0.059, "cells": 126, "mean_from_the_stack_with_no_layer": -0.517}, "r2SCAN": {"vacuum_step_hafnia_less_silica_eV": -0.792, "slab_gap_eV": 2.901, "highest_filled_state_shares": {"O": 0.94, "Si": 0.0, "Hf": 0.04, "Po": 0.01}, "lowest_empty_state_shares": {"O": 0.48, "Si": 0.05, "Hf": 0.01, "Po": 0.47}, "threshold_shift_V": -1.103, "largest_force_left_eV_per_angstrom": 0.657, "dopants": {"Po": {"effective_coordination_number": 4.52, "oxygen_bond_angstrom": 2.138, "share_of_its_oxygens_on_Si": 0.29, "share_of_its_oxygens_on_Hf": 0.71}}, "Si_O_Si_bridges": 40, "oxygens_on_one_Si": 16, "O_O_bonds": 0}, "structure_from_the_learned_potentials": {"cell_angstrom": [10.5, 10.5, 30.0], "elements": "O O O O Si Si O Si Si Si Si O O Si O O O O Si O O O Si O O O Si Si O Si Si Si Si O O O O Si O O O Si O Si O O O O Si O O O O O O Si Si O Si O O O O O Si O O O O Si O O Hf O O O O O O O O O O O O O O Hf O Hf O Hf O O Hf O O O O O Hf Hf O Hf O O O O O Hf O Hf Hf Hf O Hf O Hf O Hf O O O O O O Hf Hf Hf O Hf O O O Hf Hf Hf O O O O Hf Hf O Po O Po O O O O O Po Po O Po Po O O O O O O Po Po O O O", "tags": "111001101011111101001001001001000101011101111011100000110100111010100101112111121122211222112212121121212222222112221212121211122212112121121112111111111111111111111111", "positions_angstrom": [[1.578, 3.207, 10.77], [8.722, 0.608, 18.705], [4.985, 2.677, 16.839], [1.158, 9.436, 7.451], [10.282, 9.322, 8.257], [2.318, 5.632, 15.076], [2.177, 6.29, 13.545], [3.871, 9.848, 6.765], [4.354, 3.07, 15.4], [7.702, 5.45, 6.717], [3.472, 0.376, 9.538], [4.561, 7.463, 11.15], [1.396, 5.775, 11.118], [6.983, 6.625, 15.742], [6.141, 5.408, 15.033], [10.013, 1.569, 10.541], [6.388, 6.367, 6.517], [0.7, 8.055, 12.156], [8.786, 3.986, 9.11], [4.925, 8.612, 6.595], [10.26, 4.566, 9.385], [4.45, 1.598, 9.087], [5.206, 7.167, 7.278], [8.891, 9.406, 12.06], [5.641, 7.363, 8.843], [8.546, 9.056, 5.677], [4.605, 8.97, 11.804], [4.771, 2.083, 7.573], [7.656, 3.997, 5.982], [1.228, 4.608, 10.032], [1.164, 9.407, 5.839], [3.706, 4.853, 8.173], [9.131, 0.048, 6.08], [4.684, 5.089, 9.495], [3.899, 6.18, 7.238], [8.215, 3.434, 10.525], [9.299, 10.493, 7.71], [8.896, 2.295, 11.496], [7.719, 1.223, 11.884], [0.495, 2.468, 20.872], [9.624, 7.906, 7.797], [9.949, 8.527, 11.198], [0.163, 2.502, 15.287], [6.883, 4.098, 14.498], [6.209, 9.393, 11.975], [0.422, 7.996, 5.431], [1.951, 0.93, 9.572], [6.654, 5.895, 10.96], [5.366, 6.44, 10.142], [3.931, 3.467, 7.342], [6.352, 2.299, 7.441], [4.395, 0.877, 6.53], [0.125, 0.099, 5.374], [2.744, 9.601, 5.58], [3.75, 8.966, 13.168], [1.117, 1.638, 10.749], [9.46, 7.758, 6.161], [7.488, 10.246, 14.096], [7.792, 2.586, 6.788], [8.871, 6.288, 5.941], [9.721, 2.856, 12.786], [3.457, 9.472, 16.044], [9.14, 7.148, 10.83], [8.246, 1.367, 5.798], [7.534, 10.22, 12.486], [8.867, 2.793, 7.999], [1.529, 0.854, 12.094], [2.251, 5.004, 8.872], [7.91, 5.144, 8.322], [0.942, 6.46, 12.486], [3.472, 9.816, 8.353], [10.454, 9.275, 9.866], [1.902, 2.481, 19.45], [0.514, 8.016, 14.908], [1.476, 9.506, 24.624], [8.118, 3.712, 15.47], [3.305, 8.193, 18.694], [8.464, 2.438, 20.988], [3.535, 1.742, 14.946], [6.718, 6.008, 24.626], [5.762, 9.696, 17.164], [0.451, 9.65, 20.635], [1.79, 7.756, 22.807], [9.533, 9.511, 24.574], [9.53, 6.015, 24.581], [8.614, 7.636, 19.016], [3.232, 2.491, 21.024], [5.57, 0.758, 24.195], [4.32, 4.265, 22.614], [8.162, 6.011, 23.104], [0.813, 7.76, 19.131], [4.467, 7.824, 20.415], [4.32, 0.758, 22.609], [7.046, 4.26, 22.811], [7.194, 6.089, 19.236], [7.045, 0.759, 22.81], [3.375, 4.363, 15.18], [4.276, 6.018, 24.572], [0.402, 5.852, 20.65], [6.042, 0.844, 19.059], [5.574, 4.26, 24.198], [4.549, 0.809, 20.485], [7.044, 7.76, 22.813], [4.56, 4.418, 20.455], [1.793, 0.758, 22.806], [9.572, 0.759, 22.62], [9.532, 2.509, 24.575], [6.719, 9.51, 24.626], [1.791, 4.262, 22.801], [2.908, 9.507, 23.09], [4.277, 9.51, 24.564], [9.745, 0.83, 20.515], [2.328, 8.866, 14.588], [0.328, 0.758, 24.201], [9.572, 4.262, 22.621], [5.57, 7.759, 24.199], [5.662, 9.48, 20.591], [0.328, 4.258, 24.202], [5.684, 4.693, 18.672], [0.326, 7.756, 24.205], [3.151, 9.496, 20.94], [1.474, 6.004, 24.625], [8.447, 9.562, 20.936], [1.475, 2.511, 24.618], [1.313, 0.097, 14.637], [5.677, 6.119, 20.748], [4.449, 8.056, 16.95], [2.911, 6.009, 23.093], [8.16, 9.51, 23.103], [4.278, 2.51, 24.563], [9.623, 4.133, 20.499], [6.719, 2.509, 24.622], [0.546, 4.023, 18.873], [5.725, 7.609, 18.702], [8.162, 2.509, 23.101], [9.838, 7.792, 20.548], [2.909, 2.511, 23.088], [3.134, 0.801, 19.056], [7.485, 6.257, 17.2], [9.573, 7.756, 22.62], [3.1, 6.116, 20.763], [1.797, 9.625, 19.128], [9.767, 4.088, 14.439], [4.32, 7.758, 22.611], [7.089, 9.555, 18.971], [8.66, 9.278, 16.469], [7.954, 6.507, 12.436], [7.74, 4.502, 13.147], [8.438, 6.008, 20.992], [5.884, 7.769, 15.56], [8.254, 4.319, 19.044], [5.666, 3.037, 14.348], [9.778, 0.53, 16.878], [1.674, 1.908, 13.926], [5.636, 2.73, 20.303], [9.9, 7.639, 16.521], [6.632, 2.851, 18.365], [0.816, 5.136, 15.434], [7.542, 1.232, 16.44], [3.129, 4.088, 19.031], [0.605, 9.416, 17.31], [0.651, 0.997, 18.741], [10.049, 5.733, 12.997], [1.727, 5.81, 19.081], [6.047, 0.363, 15.498], [2.958, 6.892, 15.901], [8.42, 6.845, 14.953], [3.989, 10.135, 10.856]]}, "structure_after_r2SCAN": {"cell_angstrom": [10.5, 10.5, 30.0], "elements": "O O O O Si Si O Si Si Si Si O O Si O O O O Si O O O Si O O O Si Si O Si Si Si Si O O O O Si O O O Si O Si O O O O Si O O O O O O Si Si O Si O O O O O Si O O O O Si O O Hf O O O O O O O O O O O O O O Hf O Hf O Hf O O Hf O O O O O Hf Hf O Hf O O O O O Hf O Hf Hf Hf O Hf O Hf O Hf O O O O O O Hf Hf Hf O Hf O O O Hf Hf Hf O O O O Hf Hf O Po O Po O O O O O Po Po O Po Po O O O O O O Po Po O O O", "tags": "111001101011111101001001001001000101011101111011100000110100111010100101112111121122211222112212121121212222222112221212121211122212112121121112111111111111111111111111", "positions_angstrom": [[1.546, 3.274, 10.757], [7.797, 0.986, 18.782], [4.424, 3.199, 16.851], [1.158, 9.436, 7.451], [10.282, 9.322, 8.257], [2.055, 5.546, 15.114], [1.886, 6.467, 13.695], [3.871, 9.848, 6.765], [4.096, 3.132, 15.311], [7.702, 5.45, 6.717], [3.455, 0.39, 9.528], [4.433, 7.467, 11.108], [1.316, 5.798, 11.176], [6.396, 6.934, 15.63], [5.898, 5.72, 14.647], [10.032, 1.56, 10.568], [6.388, 6.367, 6.517], [0.508, 8.067, 12.216], [8.786, 3.986, 9.11], [4.925, 8.612, 6.595], [10.242, 4.612, 9.381], [4.45, 1.598, 9.087], [5.206, 7.167, 7.278], [8.722, 9.374, 12.062], [5.641, 7.363, 8.843], [8.546, 9.056, 5.677], [4.458, 8.955, 11.811], [4.771, 2.083, 7.573], [7.656, 3.997, 5.982], [1.206, 4.666, 10.026], [1.164, 9.407, 5.839], [3.706, 4.853, 8.173], [9.131, 0.048, 6.08], [4.675, 5.087, 9.492], [3.899, 6.18, 7.238], [8.196, 3.44, 10.51], [9.299, 10.493, 7.71], [8.825, 2.244, 11.44], [7.62, 1.172, 11.688], [-0.358, 2.805, 20.919], [9.624, 7.906, 7.797], [9.781, 8.519, 11.188], [-0.293, 2.344, 15.32], [6.63, 4.297, 14.474], [6.073, 9.328, 12.068], [0.422, 7.996, 5.431], [1.936, 0.952, 9.583], [6.547, 5.939, 11.028], [5.298, 6.461, 10.14], [3.931, 3.467, 7.342], [6.352, 2.299, 7.441], [4.395, 0.877, 6.53], [0.125, 0.099, 5.374], [2.744, 9.601, 5.58], [3.485, 8.948, 13.093], [1.136, 1.704, 10.762], [9.46, 7.758, 6.161], [7.339, 10.495, 14.036], [7.792, 2.586, 6.788], [8.871, 6.288, 5.941], [9.566, 2.79, 12.782], [2.846, 9.344, 15.93], [9.002, 7.12, 10.873], [8.246, 1.367, 5.798], [7.392, 10.25, 12.46], [8.867, 2.793, 7.999], [1.67, 1.07, 12.129], [2.251, 5.004, 8.872], [7.91, 5.144, 8.322], [0.736, 6.458, 12.51], [3.472, 9.816, 8.353], [10.376, 9.248, 9.882], [1.034, 2.825, 19.493], [0.154, 8.007, 15.126], [0.612, 9.831, 24.664], [7.82, 3.979, 15.536], [2.513, 8.459, 18.678], [7.607, 2.776, 20.996], [3.402, 1.702, 14.905], [5.854, 6.333, 24.666], [5.133, 9.77, 17.164], [-0.396, 9.957, 20.616], [0.926, 8.081, 22.847], [8.67, 9.836, 24.614], [8.666, 6.34, 24.621], [7.733, 7.955, 19.017], [2.359, 2.797, 21.057], [4.707, 1.083, 24.235], [3.457, 4.59, 22.654], [7.299, 6.336, 23.144], [-0.076, 8.093, 19.038], [3.634, 8.127, 20.503], [3.457, 1.083, 22.649], [6.182, 4.585, 22.851], [6.353, 6.351, 19.279], [6.181, 1.084, 22.85], [3.055, 4.293, 14.822], [3.413, 6.343, 24.612], [-0.424, 6.224, 20.678], [5.009, 1.097, 18.948], [4.711, 4.585, 24.238], [3.663, 1.11, 20.515], [6.181, 8.085, 22.853], [3.73, 4.682, 20.529], [0.93, 1.083, 22.847], [8.709, 1.084, 22.66], [8.668, 2.834, 24.615], [5.856, 9.835, 24.666], [0.927, 4.587, 22.841], [2.045, 9.832, 23.13], [3.414, 9.836, 24.604], [8.888, 1.16, 20.572], [1.892, 8.787, 14.379], [-0.536, 1.083, 24.242], [8.708, 4.587, 22.662], [4.706, 8.084, 24.239], [4.807, 9.816, 20.711], [-0.535, 4.584, 24.242], [4.896, 4.907, 18.825], [-0.538, 8.082, 24.245], [2.271, 9.796, 20.934], [0.611, 6.329, 24.665], [7.611, 9.873, 20.981], [0.611, 2.836, 24.658], [0.925, -0.0, 14.364], [4.834, 6.404, 20.826], [3.86, 8.105, 17.053], [2.047, 6.334, 23.133], [7.297, 9.835, 23.143], [3.414, 2.835, 24.603], [8.791, 4.477, 20.53], [5.855, 2.834, 24.662], [-0.278, 4.378, 18.908], [4.937, 7.921, 18.87], [7.299, 2.834, 23.141], [8.977, 8.118, 20.556], [2.046, 2.836, 23.128], [2.245, 1.137, 19.067], [6.38, 6.513, 17.162], [8.709, 8.081, 22.66], [2.262, 6.435, 20.815], [0.98, 9.928, 19.144], [9.491, 3.996, 14.442], [3.456, 8.083, 22.651], [6.232, 9.867, 19.083], [7.945, 9.635, 16.49], [7.798, 6.539, 12.479], [7.597, 4.526, 13.142], [7.593, 6.324, 21.01], [5.285, 8.081, 15.363], [7.485, 4.646, 19.022], [5.447, 3.214, 14.364], [8.894, 0.975, 16.955], [1.436, 1.844, 14.036], [4.801, 2.955, 20.413], [9.317, 8.092, 16.606], [5.818, 3.06, 18.458], [0.58, 4.937, 15.348], [6.697, 1.424, 16.351], [2.302, 4.407, 19.091], [-0.136, 9.884, 17.221], [-0.246, 1.335, 18.796], [9.868, 5.716, 13.026], [0.927, 6.144, 19.134], [5.671, 0.059, 15.363], [2.706, 6.58, 16.164], [7.905, 7.271, 15.077], [3.965, 10.162, 10.85]]}, "run_times": ["melt and quench of 2 cells with the learned potential PET-MAD, 64 runs (168 atoms): 2,073 to 5,626 s each on 4 vCPUs (AMD EPYC, Intel Xeon).", "r²SCAN relaxation, 128 runs (168 atoms): 518 to 2,267 s each on 16 vCPUs (AMD EPYC, Intel Xeon).", "HSE06 single point, 4 runs (168 atoms): 678 to 897 s each on 16 vCPUs (AMD EPYC)."]}